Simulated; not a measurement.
{"formula": "Mn3Rh4Zn", "space_group": "Pmmm", "property": "altermagnetism and spin splitting", "method": {"name": "r²SCAN", "program": "dft", "known_error": "Its classing of a given order agreed with a second analysis for all 137 antiferromagnets in our tests, so it is as sure as the calculated order and structure."}, "notes": ["These values belong to the calculated collinear order, which may well not be the real one, and another order would have others.", "The remaining notes are on the crystal's structure and ground state.", "r²SCAN can give a metal moments that are too large, or that the real one lacks, and can choose the wrong order.", "r²SCAN's large moments on Mn made several metals' volumes over 5% too large in our tests."], "values": {"is_altermagnet": false, "largest_spin_moment_within_a_sphere_μB": 3.77}, "structure": {"cell": {"a": 3.043, "b": 4.236, "c": 8.523}, "sites": [["Mn", "1a", 0, 0, 0], ["Mn", "2r", 0, 0.5, 0.2508], ["Rh", "1f", 0.5, 0.5, 0], ["Rh", "1h", 0.5, 0.5, 0.5], ["Rh", "2s", 0.5, 0, 0.2521], ["Zn", "1c", 0, 0, 0.5]], "relaxed_in": "r²SCAN", "starting_structure": "a calculated one from the Alexandria database"}, "ground_state": {"method": "r²SCAN", "program": "dft", "energy_above_hull_meV_per_atom": 3, "magnetic_order": "antiferromagnetic"}, "notes_on_the_results": {"notes": ["In the calculated order, spins are parallel out to 3.04 Å, and opposed in 1/3 of the Mn2–Mn2 pairs at 4.24 Å and in none at 4.28 Å. An element's sites are numbered as they come in the structure. The real crystal's pattern can be another.", "It isn't an altermagnet, since a translation takes one spin's atoms to the other's, which makes the two spins' bands the same at every k-point. None of the orders that were searched is one."]}}